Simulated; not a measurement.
{"material": "LaRh₂ on 3C-SiC(110)", "family": "contacts to silicon carbide", "design": {"semiconductor": "3C-SiC", "face": "(110)", "contact": "LaRh2"}, "name": "LaRh₂ on 3C-SiC(110)", "semiconductor": "3C-SiC", "semiconductor_face": "(110)", "contact": "LaRh2", "contact_structure": "relaxed from COD 1539384", "contact_space_group": "Fd-3m", "spin": "none, so any magnetic order is left out", "terminating_element": null, "segregated_element": null, "method": "Periodic cells of alternating semiconductor and contact, each with two interfaces and its own orientation of the contact, which takes the strain. The learned potential PET-MAD chose each cell's endings and arrangement. Our DFT code then relaxed all but the semiconductor's middle in r²SCAN (PAW, 480 eV). A barrier joins r²SCAN's Fermi level to the bulk's HSE06 band edges through the electrostatic potential in that middle, with spin–orbit coupling in the valence edge. It and the interface energy are means of the cell's two interfaces. The interface energy is against the bulk semiconductor and the strained contact, whose strain energy is the learned potential's, at the chemical potentials given, which are in the middle of any range that is left free, and against the pure element for any added atoms. That with no reservoir has each cell at the potentials that favour it least, of those that the two crystals allow. A relaxation has settled once its forces are under 0.12 eV/Å and the next step promises under 0.03 eV, or once they are under 0.35 eV/Å and two steps have gained under 0.03 eV.", "check_against_measurements": {"summary": "This method failed its comparison with measurements on such contacts. Against 8 published barriers of cleanly laid or reacted contacts on bare 6H-SiC, it was 0.39 eV off (root mean square), and 0.18 eV too high on average. Seven more, on oxygen-covered 3C-SiC, were 0.71 eV too low. Over all 15, the difference between two contacts was 0.51 eV off, which is worse than the 0.41 eV of predicting none, and had the right sign in only 12 of 23 pairs that differ by 0.2 eV or more. Most compounds, and interface energies, are unchecked. The calculated gaps are 0.11 to 0.14 eV under the measured ones in Hara's thesis (Kyoto University). So these values are this method's, and aren't known to be a real contact's.", "properties": {}}, "notes": ["every interface is clean and at 0 K; the search lets the outer 3 to 4 Å of each crystal mix, which for a reactive metal can take up most or all of the contact, as that may be only 11 Å thick", "the search is short and can miss the lowest arrangement, and the barriers have no image lowering or band bending", "the k-mesh is shifted to leave out the zone's centre, so states at a band's very edge aren't sampled; a negative barrier means that the Fermi level lies in the band, and its size is rough", "VASP supplied the band edges' small steps from the k-mesh to the true extrema, and the spin–orbit shift"], "caution": "Some of these results are doubtful; see the notes after them.", "electron_barrier_eV": 0.68, "hole_barrier_eV": 1.55, "hse06_band_gap_eV": 2.22, "interface_energy_J_per_m2": 1.39, "interface_energy_with_no_reservoir_J_per_m2": 1.86, "values_are": "means over the cells", "cells_without_a_result": 0, "barrier_standard_error_eV": 0.27, "barrier_standard_error_is": "from the 0.27 eV by which such a contact's cells usually scatter", "chemical_potentials_against_the_elements_eV": {"Si": -0.36, "C": -0.36, "La": -1.1, "Rh": -0.55}, "cells": [{"contact_face": "(110)", "contact_strains_percent": [-1.4, -1.4], "area_angstrom2": 40.2, "formula": "C43La10Rh19Si48", "electron_barrier_eV": 0.68, "hole_barrier_eV": 1.55, "interface_energy_J_per_m2": 1.39, "rough_electron_barriers_at_the_semiconductors_upper_and_lower_faces_from_the_field_in_its_middle_eV": [0.58, 0.77], "k_mesh": [6, 4, 1], "largest_force_eV_per_angstrom": 0.091, "relaxation_settled": true, "thickest_mixed_layer_angstrom": 1.8, "contact_atoms": 29, "contact_atoms_over_3.6_angstrom_from_the_semiconductors": 14, "structure_from_the_learned_potential": {"lattice_angstrom": [[3.079, 4.354, 0.0], [-6.157, 4.354, 0.0], [-3.206, 1.761, 37.635]], "species": ["Rh", "Rh", "La", "Rh", "Si", "La", "Rh", "Rh", "C", "Si", "Si", "Si", "Si", "C", "Si", "C", "Si", "C", "C", "Si", "C", "C", "Si", "Si", "Si", "C", "Si", "C", "Si", "C", "Si", "C", "Si", "C", "Si", "C", "Si", "C", "Si", "C", "Si", "C", "Si", "C", "Si", "C", "Si", "C", "Si", "C", "Si", "C", "Si", "C", "Si", "C", "Si", "C", "Si", "C", "Si", "C", "Si", "C", "Si", "C", "Si", "C", "Si", "C", "Si", "C", "Si", "C", "Si", "Si", "C", "C", "C", "Si", "C", "Si", "C", "Si", "Si", "C", "C", "C", "Si", "Si", "Si", "C", "C", "Si", "Si", "C", "Si", "Si", "Rh", "La", "La", "Rh", "Rh", "Rh", "Rh", "La", "Rh", "La", "Rh", "Rh", "Rh", "Rh", "La", "La", "Rh", "Rh", "Rh", "Rh", "La", "La"], "cartesian_positions_angstrom": [[-0.697, 5.454, -13.763], [-5.31, 5.096, -13.761], [1.612, 3.736, -12.736], [-3.001, 4.992, -12.433], [-1.464, 7.449, -12.399], [-1.46, 2.602, -12.251], [-0.932, 5.522, -10.834], [-4.792, 5.88, -10.649], [1.303, 5.371, -10.05], [-2.941, 4.6, -10.023], [2.903, 4.35, -9.996], [0.268, 3.778, -9.972], [-1.504, 6.564, -8.606], [-3.053, 3.345, -8.548], [-1.606, 2.121, -8.498], [-3.07, 7.639, -8.45], [-4.598, 6.506, -8.419], [-0.038, 3.14, -8.307], [-1.526, 5.478, -6.991], [-3.055, 4.369, -6.951], [1.507, 5.417, -6.929], [-4.6, 5.417, -6.905], [-0.001, 0.007, -6.917], [-0.026, 4.341, -6.9], [-1.534, 6.539, -5.411], [-3.067, 3.273, -5.406], [-4.618, 6.532, -5.379], [-3.08, 7.62, -5.387], [-1.544, 2.168, -5.391], [-0.01, 3.257, -5.367], [-3.079, 4.354, -3.848], [-1.539, 5.442, -3.848], [-6.157, 4.354, -3.848], [-4.618, 5.442, -3.848], [0.0, 4.354, -3.848], [-1.539, 1.088, -3.848], [-1.539, 6.531, -2.309], [-3.079, 3.265, -2.309], [-4.618, 6.531, -2.309], [-3.079, 7.619, -2.309], [-1.539, 2.177, -2.309], [0.0, 3.265, -2.309], [-3.079, 4.354, -0.77], [-1.539, 5.442, -0.77], [-6.157, 4.354, -0.77], [-4.618, 5.442, -0.77], [0.0, 4.354, -0.77], [-1.539, 1.088, -0.77], [-1.539, 6.531, 0.77], [-3.079, 3.265, 0.77], [-4.618, 6.531, 0.77], [-3.079, 7.619, 0.77], [-1.539, 2.177, 0.77], [0.0, 3.265, 0.77], [-3.079, 4.354, 2.309], [-1.539, 5.442, 2.309], [-6.157, 4.354, 2.309], [-4.618, 5.442, 2.309], [0.0, 4.354, 2.309], [-1.539, 1.088, 2.309], [-1.539, 6.531, 3.848], [-3.079, 3.265, 3.848], [-4.618, 6.531, 3.848], [-3.079, 7.619, 3.848], [-1.539, 2.177, 3.848], [0.0, 3.265, 3.848], [-3.079, 4.356, 5.386], [-1.539, 5.443, 5.39], [-6.157, 4.352, 5.391], [-4.619, 5.444, 5.395], [-0.001, 4.352, 5.392], [-1.54, 1.086, 5.385], [-1.541, 2.174, 6.921], [-3.079, 3.266, 6.92], [-1.536, 6.527, 6.935], [1.537, 2.18, 6.94], [-3.076, 7.616, 6.933], [-0.003, 3.264, 6.939], [-1.54, 1.078, 8.452], [-3.078, 4.36, 8.453], [-1.54, 5.445, 8.48], [0.001, -0.002, 8.471], [-4.617, 5.444, 8.488], [-0.002, 4.346, 8.488], [-1.555, 2.178, 9.968], [-3.088, 3.256, 9.968], [-3.079, 7.634, 10.029], [0.006, 3.228, 10.039], [-4.607, 6.512, 10.048], [-1.538, 6.519, 10.056], [-2.986, 4.337, 11.479], [-1.625, 1.14, 11.505], [-1.519, 5.424, 11.541], [-0.091, 0.053, 11.559], [-0.019, 4.31, 11.6], [-4.559, 5.416, 11.67], [-1.956, 2.386, 12.953], [-4.092, 6.966, 12.995], [0.007, 3.064, 13.896], [-1.485, 5.31, 14.159], [-4.683, 4.233, 14.241], [1.817, 4.947, 14.455], [-3.836, 6.834, 15.418], [-2.37, 2.702, 15.496], [-1.574, 6.974, 16.941], [-0.03, 4.286, 16.933], [-3.107, 4.802, 16.992], [0.0, 0.997, 16.99], [-2.354, 2.622, 18.315], [-3.885, 7.005, 18.288], [1.504, 4.813, 19.692], [-0.04, 2.634, 19.663], [-4.654, 4.261, 19.714], [-1.573, 5.354, 19.667], [-3.872, 6.96, 21.038], [-2.342, 2.644, 21.086], [-3.088, 4.823, 22.496], [-1.587, 7.042, 22.407], [-0.01, 4.225, 22.319], [0.055, 0.988, 22.442]]}, "structure_relaxed_in_r2scan": {"lattice_angstrom": [[3.079, 4.354, 0.0], [-6.157, 4.354, 0.0], [-3.199, 1.784, 37.651]], "species": ["Rh", "Rh", "La", "Rh", "Si", "La", "Rh", "Rh", "C", "Si", "Si", "Si", "Si", "C", "Si", "C", "Si", "C", "C", "Si", "C", "C", "Si", "Si", "Si", "C", "Si", "C", "Si", "C", "Si", "C", "Si", "C", "Si", "C", "Si", "C", "Si", "C", "Si", "C", "Si", "C", "Si", "C", "Si", "C", "Si", "C", "Si", "C", "Si", "C", "Si", "C", "Si", "C", "Si", "C", "Si", "C", "Si", "C", "Si", "C", "Si", "C", "Si", "C", "Si", "C", "Si", "C", "Si", "Si", "C", "C", "C", "Si", "C", "Si", "C", "Si", "Si", "C", "C", "C", "Si", "Si", "Si", "C", "C", "Si", "Si", "C", "Si", "Si", "Rh", "La", "La", "Rh", "Rh", "Rh", "Rh", "La", "Rh", "La", "Rh", "Rh", "Rh", "Rh", "La", "La", "Rh", "Rh", "Rh", "Rh", "La", "La"], "cartesian_positions_angstrom": [[-0.674, 5.413, -13.793], [-5.331, 5.044, -13.789], [1.65, 3.656, -12.773], [-3.0, 4.961, -12.438], [-1.418, 7.425, -12.451], [-1.451, 2.537, -12.279], [-1.006, 5.53, -10.824], [-4.795, 5.86, -10.643], [1.333, 5.421, -10.045], [-2.968, 4.563, -9.996], [2.909, 4.324, -9.99], [0.287, 3.832, -9.993], [-1.518, 6.556, -8.582], [-3.058, 3.329, -8.527], [-1.591, 2.142, -8.484], [-3.075, 7.636, -8.438], [-4.609, 6.51, -8.424], [-0.034, 3.171, -8.327], [-1.532, 5.475, -6.972], [-3.062, 4.369, -6.938], [1.514, 5.426, -6.926], [-4.604, 5.424, -6.902], [0.001, 0.009, -6.912], [-0.024, 4.352, -6.9], [-1.535, 6.541, -5.408], [-3.068, 3.27, -5.399], [-4.618, 6.537, -5.381], [-3.08, 7.621, -5.382], [-1.543, 2.172, -5.389], [-0.009, 3.261, -5.37], [-3.079, 4.354, -3.848], [-1.539, 5.442, -3.848], [-6.157, 4.354, -3.848], [-4.618, 5.442, -3.848], [0.0, 4.354, -3.848], [-1.539, 1.088, -3.848], [-1.539, 6.531, -2.309], [-3.079, 3.265, -2.309], [-4.618, 6.531, -2.309], [-3.079, 7.619, -2.309], [-1.539, 2.177, -2.309], [0.0, 3.265, -2.309], [-3.079, 4.354, -0.77], [-1.539, 5.442, -0.77], [-6.157, 4.354, -0.77], [-4.618, 5.442, -0.77], [0.0, 4.354, -0.77], [-1.539, 1.088, -0.77], [-1.539, 6.531, 0.77], [-3.079, 3.265, 0.77], [-4.618, 6.531, 0.77], [-3.079, 7.619, 0.77], [-1.539, 2.177, 0.77], [0.0, 3.265, 0.77], [-3.079, 4.354, 2.309], [-1.539, 5.442, 2.309], [-6.157, 4.354, 2.309], [-4.618, 5.442, 2.309], [0.0, 4.354, 2.309], [-1.539, 1.088, 2.309], [-1.539, 6.531, 3.848], [-3.079, 3.265, 3.848], [-4.618, 6.531, 3.848], [-3.079, 7.619, 3.848], [-1.539, 2.177, 3.848], [0.0, 3.265, 3.848], [-3.078, 4.355, 5.386], [-1.538, 5.442, 5.391], [-6.156, 4.353, 5.387], [-4.618, 5.444, 5.395], [-0.0, 4.353, 5.39], [-1.539, 1.087, 5.385], [-1.541, 2.175, 6.918], [-3.078, 3.266, 6.922], [-1.536, 6.528, 6.934], [1.539, 2.181, 6.936], [-3.076, 7.617, 6.928], [-0.002, 3.265, 6.937], [-1.539, 1.079, 8.449], [-3.075, 4.361, 8.454], [-1.539, 5.448, 8.483], [0.002, -0.002, 8.462], [-4.615, 5.442, 8.486], [-0.002, 4.35, 8.486], [-1.555, 2.182, 9.96], [-3.084, 3.264, 9.967], [-3.078, 7.64, 10.014], [0.005, 3.233, 10.034], [-4.608, 6.517, 10.037], [-1.534, 6.527, 10.057], [-2.979, 4.337, 11.491], [-1.626, 1.145, 11.499], [-1.518, 5.444, 11.56], [-0.089, 0.062, 11.542], [-0.022, 4.317, 11.603], [-4.556, 5.426, 11.673], [-1.936, 2.377, 12.956], [-4.097, 6.975, 12.977], [0.025, 3.048, 13.892], [-1.488, 5.294, 14.194], [-4.692, 4.198, 14.227], [1.82, 4.952, 14.498], [-3.799, 6.8, 15.392], [-2.398, 2.717, 15.507], [-1.574, 6.978, 16.957], [-0.028, 4.262, 16.961], [-3.099, 4.801, 17.007], [-0.012, 0.972, 16.981], [-2.352, 2.626, 18.311], [-3.922, 7.014, 18.242], [1.495, 4.812, 19.703], [-0.041, 2.634, 19.668], [-4.669, 4.26, 19.695], [-1.593, 5.361, 19.681], [-3.882, 6.966, 21.046], [-2.35, 2.635, 21.069], [-3.08, 4.816, 22.503], [-1.581, 7.06, 22.416], [-0.019, 4.215, 22.296], [0.064, 0.994, 22.42]]}}], "notes_on_the_results": {"notes": ["in its cell the two crystals have mixed, so the interface isn't abrupt: the barrier there is that of the mixed layer found, and not of the contact's own crystal and face, and the interface energy includes the heat of that reaction, as far as this thin cell and short search let it go", "the search could add or remove atoms at the chemical potentials given, as if from a reservoir, and the interface energy includes what that gained; had the two crystals been their only source, with pure elements left over, the same cells would give 1.86 J/m², or less if those elements reacted in turn"]}, "run_times": ["structure search with the learned potential PET-MAD (120 atoms): 722 s on 16 vCPUs (AMD EPYC).", "r²SCAN relaxation in our DFT code (120 atoms): 95 s on 16 vCPUs (Intel Xeon).", "r²SCAN single point in our DFT code (120 atoms): 589 s on 16 vCPUs (Intel Xeon)."]}